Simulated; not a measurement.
{"formula": "AgBiSe2", "space_group": "Fdd2", "property": "refractive index and optical absorption", "method": {"name": "r²SCAN with spin–orbit coupling, by independent particles, with the shift that would give HSE06's gap without the coupling, and without excitons, local fields or phonons", "program": "dft", "known_error": "In our tests it missed 15 measured gaps of compounds of Tl, Pb or Bi by 0.4 eV on average, mostly too low, and eight refractive indices were 4% too high."}, "notes": ["Each transition is smeared by 0.1 eV, which limits how well an onset is placed.", "The remaining notes are on the crystal's structure and ground state.", "r²SCAN+rVV10 puts Cu's and Ag's filled d levels too high, so such a compound's gap is typically 0.6 to 1.1 eV too narrow, and can close.", "With spin–orbit coupling a gap in r²SCAN+rVV10 is usually too narrow, so it needn't be nearer the real one than the gap without."], "caution": "Some of these results are doubtful; see the notes after them.", "structure": {"cell": {"a": 8.248, "b": 11.62, "c": 8.3}, "sites": [["Ag", "8a", 0, 0, 0], ["Bi", "8a", 0, 0, 0.4792], ["Se", "16b", 0.0106, 0.2467, 0.961]], "relaxed_in": "r²SCAN+rVV10", "starting_structure": "a calculated one from the Alexandria database"}, "values": {"refractive_index_at_long_wavelengths": 5.53, "electronic_permittivity": 30.6, "refractive_index_at_589_nm": 4.42, "refractive_index_at_589_nm_by_polarisation": {"along a": 4.33, "along b": 4.57, "along c": 4.46}, "birefringence_at_long_wavelengths": 1.204, "birefringence_at_589_nm": 0.236, "abbe_number": null, "onset_of_direct_absorption_at_1_per_μm_eV": 0.43, "onset_above_band_gap_eV": 0.2, "onset_of_direct_absorption_at_10_per_μm_eV": 0.61, "direct_absorption_at_589_nm_per_μm": 52, "efficiency_of_an_ideal_solar_cell_0.5_μm_thick_by_direct_absorption_percent": 2.4}, "ground_state": {"method": "r²SCAN+rVV10", "program": "dft", "energy_above_hull_meV_per_atom": 42, "magnetic_order": "none"}, "notes_on_the_results": {"notes": ["Every transition is moved up by 0.26 eV, which without the coupling would make the least direct gap 0.87 eV, as in HSE06. The coupling narrows r²SCAN's least direct gap by 0.43 eV, to 0.17 eV, which the shift makes 0.43 eV. It narrows r²SCAN's band gap by 0.51 eV, and the same change turns the 0.75 eV in HSE06 into 0.24 eV.", "The polarisations' onsets lie close together: their spread, from where one reaches 1 per μm to where all do, is 0.03 eV.", "Up to 7 eV, the mean ε₂, smoothed by 0.1 eV, has a peak of 26 at 2.4 eV.", "Light of 589 nm lies above the direct gap, so the index there is the real part of a complex one, which we haven't tested and which can change fast with the wavelength. The mean index doesn't rise from 656 nm to 486, where it is 4.57 and 3.72, so it has no Abbe number.", "Sunlight (AM1.5G) offers 69.0 mA/cm² above the band gap of 0.24 eV, of which a film 500 nm thick on a mirror, with no reflection at its front, absorbs 66.8 by direct transitions. With only the radiative loss of a perfect absorber with that gap, a film's efficiency would be 2.4%. That is as uncertain as the absorption near the edge.", "Without the coupling, by the same functional and shift, absorption would reach 1 per μm at 0.87 eV, which is 0.12 eV above its band gap of 0.75 eV; the spread between polarisations would be 0.12 eV; at 589 nm the absorption would be 37 per μm and the index 5.11; a film's efficiency would be 22.5%.", "The shift exceeds the unshifted direct gap with the coupling, so the strength of the absorption near the edge is uncertain. The coupling could be strong enough here to have inverted the bands, which this crystal's symmetry wouldn't show. If it has, this isn't an ordinary insulator's spectrum.", "The remaining notes are on the crystal's structure and ground state.", "The crystal's relaxation began in space group Cc with 8 atoms in the primitive cell, and ended within 0.03 Å of the higher symmetry of space group Fdd2.", "The crystal lies 42 meV per atom above another structure of this formula, one from the Materials Project in space group R-3m."]}, "run_times": {"this_property": ["r²SCAN single point, 2 runs (8 atoms): 12 s (48 k-points) and 35 s (200 k-points) on 4 vCPUs (Intel Xeon).", "r²SCAN single point with band energies (8 atoms, 128 k-points, bands at 181 k-points): 34 s on 16 vCPUs (Intel Xeon).", "r²SCAN single point with band energies, 5 runs (8 atoms, 128 k-points): from 22 s (bands at 15 k-points) to 49 s (bands at 91 k-points) on 4 vCPUs (Intel Xeon), summing to 2.7 min.", "HSE06 single point with band energies (8 atoms, 75 k-points, bands at 15 k-points): 50 s on 16 vCPUs (Intel Xeon).", "HSE06 single point (8 atoms, 75 k-points): 36 s on 16 vCPUs (Intel Xeon).", "r²SCAN+SOC single point with band energies (8 atoms, 75 k-points, with a search for the band edges over many further k-points): 85 s on 16 vCPUs (Intel Xeon).", "r²SCAN+SOC ground state and band symmetries (8 atoms, 6×6×6 k-mesh): 91 s on 16 vCPUs (Intel Xeon).", "r²SCAN+SOC single point with independent-particle optics (8 atoms, 245 k-points, 1,960-point k-mesh for the optics, 206 bands): 17 min on 16 vCPUs (Intel Xeon).", "r²SCAN single point with independent-particle optics (8 atoms, 245 k-points, 1,960-point k-mesh for the optics, 103 bands): 2.5 min on 16 vCPUs (Intel Xeon).", "r²SCAN single point with independent-particle optics (8 atoms, 168 k-points, 84-point k-mesh for the optics, 103 bands, k·p interpolation between the k-points): 2.2 min on 4 vCPUs (Intel Xeon).", "Together these used 6.8 vCPU-hours."]}}